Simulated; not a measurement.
{"material": "amorphous Al₂Ti₂O₇ on Si", "family": "amorphous insulators on silicon, germanium and other cubic channels", "design": {"channel": "Si", "host": "Ti", "guest": "Al", "share": 0.5, "nitrogen": 0}, "what": "one periodic stack of amorphous Al₂Ti₂O₇ and Si(001), with two interfaces", "formula": "Al22Ti22O93Si88", "method": "A stack is periodic, with two abrupt interfaces on Si(001), and has no native oxide, interlayer, hydrogen or fixed charge. The insulator has just enough extra anions to take the electrons of the faces' cut bonds. The insulator was melted and quenched between the faces by the learned potential PET-MAD, with every mass set to 25 u, under restraints that keep the channel whole, its back bonds free of anions, the anions apart and the film unpolarised. Then r²SCAN relaxed it for up to about eight steps at one k-point, with the channel's inner planes held, and lined up the two sides by the potentials at their atoms. The insulator's edges are medians over 6 cells of the glass alone, which PET-MAD quenched and r²SCAN relaxed. They are from PBE0 with 1/ε∞ of exact exchange, in one snapshot of PET-MAD's zero-point and 300 K vibrations. The channel's edges are HSE06's at r²SCAN's lattice, with the valence edge raised as spin–orbit coupling raises r²SCAN's. The code is our DFT code, but for the channel's lattice and spin–orbit shift and the glass's ε∞, which are VASP's.", "check_against_measurements": {"summary": "This method failed its check, against internal photoemission from one group on 12 channels and photoemission from seven groups on silicon. Between channels, a change in the insulator's conduction edge over the channel's valence edge was 0.68 eV off (root mean square), where 0.5 was allowed and predicting no change gives 0.70. A change of insulator was 0.69 eV off for electrons, against 0.64, and 0.87 for holes, against 0.92. Without silica, both were about twice as far off as predicting no change. Against internal photoemission, the conduction edges of insulators other than silica lay 0.5 eV too low on silicon, on average, and 0.5 eV too high on germanium. Barriers for holes were 0.7 eV too high on average, and Al₂O₃'s and HfO₂'s on silicon 0.9 to 2.3 eV too high. Nine of the alloy channels weren't compared, SiGe among them. The channel's gap, which the barrier for electrons subtracts, is unchecked, as are the density, the permittivity and the bonds.", "properties": {}}, "caveats": ["The potential feels no long-range field, and it sets where the ions near the interface end up, and so the interface's dipole. Melting eight pairs again in r²SCAN moved their mean barriers by up to 0.7 eV, and the standard errors leave that out.", "A stack has a gap if r²SCAN gives it over 0.3 eV at its one k-point. The others are averaged in, and the mean is unsound if they are the majority.", "By our own rule, a cell is partly crystallised if its cations' strongest Bragg peak is over half a perfect crystal's. Glassy ones have 0.15 to 0.4 of it, and some lie between.", "The hybrid's gaps of these glasses can miss those of real films by about 2 eV either way. Silica's is 9.9 eV against a measured 8.9 (Afanas'ev and Stesmans, 2000)."], "against_photoemission": "This very pair wasn't compared. In the check's Al₂O₃ on Si, the insulator's conduction edge over the channel's valence edge is 1.37 eV below the median of 4 series of measurements (whose values span 0.6 eV), and the barrier for holes is 1.87 eV above the median of 6 series of measurements (whose values span 1.0 eV). In the check's Al₂Hf₂O₇ on Si, the insulator's conduction edge over the channel's valence edge is 0.76 eV below one group's measured value, and the barrier for holes is 1.77 eV above one group's measured value. In the check's AlLaO₃ on Si, the insulator's conduction edge over the channel's valence edge is within 0.1 eV of one group's measured value, and the barrier for holes is 0.36 eV above what follows from that group's gap of the insulator. In the check's TiO₂ on Si, the barrier for holes is 1.13 eV above one group's measured value. This design may miss by another amount.", "this_stack": {"electron_barrier_ev": null, "hole_barrier_ev": null, "r2scan_gap_at_one_k_point_ev": 0.005}, "mean_of_all_stacks": {"electron_barrier_ev": null, "hole_barrier_ev": null, "percent_with_a_gap": 10.0}, "partly_crystallised": false, "strongest_bragg_peak_of_the_cations": 0.213, "mean_atom_of_the_channel_faces": {"bonds_to_insulator_anions": 2.0, "bonds_to_insulator_cations": 0.0, "bonds_along_the_face": 0.0, "share_with_under_four_bonds": 0.0}, "largest_force_left_ev_angstrom": 0.097, "quench_ps": 13.8, "structure_from_learned_potential": {"lattice_angstrom": [[10.88, 0.0, 0.0], [0.0, 10.88, 0.0], [0.0, 0.0, 31.731]], "sites_fractional": [["Si", 0.0196, 0.0164, 0.4311], ["Si", 0.2308, 0.2179, 0.4309], ["Si", 0.965, 0.473, 0.43], ["Si", 0.2743, 0.7695, 0.427], ["Si", 0.4704, 0.9879, 0.4322], ["Si", 0.7629, 0.2612, 0.4296], ["Si", 0.5147, 0.52, 0.4285], ["Si", 0.7235, 0.7224, 0.4285], ["Si", 0.1228, 0.3715, 0.3902], ["Si", 0.3706, 0.1221, 0.385], ["Si", 0.1229, 0.8727, 0.3871], ["Si", 0.377, 0.6259, 0.3843], ["Si", 0.6225, 0.3724, 0.3871], ["Si", 0.8769, 0.1233, 0.3872], ["Si", 0.6221, 0.8785, 0.3897], ["Si", 0.8679, 0.6182, 0.3855], ["Si", 0.001, 0.2495, 0.3439], ["Si", 0.2463, 0.9967, 0.3425], ["Si", 0.9972, 0.7469, 0.3444], ["Si", 0.2471, 0.4971, 0.3448], ["Si", 0.498, 0.2491, 0.3438], ["Si", 0.7494, 0.999, 0.3449], ["Si", 0.5018, 0.7541, 0.3431], ["Si", 0.7453, 0.4957, 0.3423], ["Si", 0.125, 0.125, 0.3], ["Si", 0.375, 0.375, 0.3], ["Si", 0.125, 0.625, 0.3], ["Si", 0.375, 0.875, 0.3], ["Si", 0.625, 0.125, 0.3], ["Si", 0.875, 0.375, 0.3], ["Si", 0.625, 0.625, 0.3], ["Si", 0.875, 0.875, 0.3], ["Si", 0.0, 0.0, 0.2571], ["Si", 0.25, 0.25, 0.2571], ["Si", 0.0, 0.5, 0.2571], ["Si", 0.25, 0.75, 0.2571], ["Si", 0.5, 0.0, 0.2571], ["Si", 0.75, 0.25, 0.2571], ["Si", 0.5, 0.5, 0.2571], ["Si", 0.75, 0.75, 0.2571], ["Si", 0.125, 0.375, 0.2143], ["Si", 0.375, 0.125, 0.2143], ["Si", 0.125, 0.875, 0.2143], ["Si", 0.375, 0.625, 0.2143], ["Si", 0.625, 0.375, 0.2143], ["Si", 0.875, 0.125, 0.2143], ["Si", 0.625, 0.875, 0.2143], ["Si", 0.875, 0.625, 0.2143], ["Si", 0.0, 0.25, 0.1714], ["Si", 0.25, 0.0, 0.1714], ["Si", 0.0, 0.75, 0.1714], ["Si", 0.25, 0.5, 0.1714], ["Si", 0.5, 0.25, 0.1714], ["Si", 0.75, 0.0, 0.1714], ["Si", 0.5, 0.75, 0.1714], ["Si", 0.75, 0.5, 0.1714], ["Si", 0.125, 0.125, 0.1286], ["Si", 0.375, 0.375, 0.1286], ["Si", 0.125, 0.625, 0.1286], ["Si", 0.375, 0.875, 0.1286], ["Si", 0.625, 0.125, 0.1286], ["Si", 0.875, 0.375, 0.1286], ["Si", 0.625, 0.625, 0.1286], ["Si", 0.875, 0.875, 0.1286], ["Si", 0.0012, 0.9993, 0.0857], ["Si", 0.2531, 0.2494, 0.0854], ["Si", 0.0007, 0.5, 0.0876], ["Si", 0.2562, 0.7461, 0.0853], ["Si", 0.5055, 0.999, 0.0855], ["Si", 0.7461, 0.2535, 0.0863], ["Si", 0.5009, 0.4997, 0.0834], ["Si", 0.7507, 0.7506, 0.0846], ["Si", 0.1269, 0.3784, 0.0453], ["Si", 0.3895, 0.1342, 0.0431], ["Si", 0.1345, 0.8786, 0.0443], ["Si", 0.3784, 0.6217, 0.0386], ["Si", 0.6307, 0.3802, 0.0397], ["Si", 0.8708, 0.1258, 0.0458], ["Si", 0.6304, 0.8763, 0.0404], ["Si", 0.8831, 0.6271, 0.0442], ["Si", 0.9768, 0.2731, 0.0073], ["Si", 0.2841, 0.9872, 0.0047], ["Si", 0.0317, 0.7309, 0.0038], ["Si", 0.2267, 0.5133, 0.9982], ["Si", 0.5325, 0.2341, 0.9954], ["Si", 0.7384, 0.0239, 0.9983], ["Si", 0.4839, 0.7735, 0.9976], ["Si", 0.783, 0.4864, 0.9996], ["O", 0.419, 0.8813, 0.7047], ["O", 0.5283, 0.5961, 0.7235], ["O", 0.7891, 0.4215, 0.7959], ["Al", 0.332, 0.0937, 0.8325], ["Ti", 0.8102, 0.7999, 0.7492], ["O", 0.5303, 0.7444, 0.9503], ["O", 0.734, 0.9824, 0.5255], ["O", 0.8379, 0.8021, 0.6883], ["O", 0.5759, 0.4934, 0.8844], ["O", 0.7218, 0.1643, 0.7824], ["O", 0.9638, 0.9627, 0.4743], ["Al", 0.608, 0.5993, 0.6273], ["O", 0.0107, 0.5351, 0.4726], ["O", 0.3006, 0.2525, 0.4758], ["Ti", 0.4242, 0.1436, 0.5242], ["Ti", 0.9423, 0.2879, 0.5731], ["Ti", 0.1138, 0.209, 0.7672], ["O", 0.2118, 0.8726, 0.7774], ["Ti", 0.6135, 0.2095, 0.6952], ["O", 0.3364, 0.8593, 0.6195], ["O", 0.0484, 0.0039, 0.9083], ["O", 0.3237, 0.0604, 0.5584], ["O", 0.4663, 0.0232, 0.8053], ["O", 0.0007, 0.9832, 0.8145], ["Ti", 0.829, 0.9755, 0.6768], ["Ti", 0.5936, 0.0805, 0.8513], ["Al", 0.8471, 0.8898, 0.5], ["O", 0.6495, 0.2239, 0.8769], ["O", 0.8045, 0.9819, 0.9553], ["O", 0.1404, 0.3585, 0.7454], ["Ti", 0.5119, 0.3105, 0.8924], ["Ti", 0.7077, 0.882, 0.5764], ["O", 0.2283, 0.7152, 0.4708], ["O", 0.107, 0.2286, 0.5809], ["Ti", 0.4647, 0.7797, 0.588], ["Ti", 0.4251, 0.5641, 0.8513], ["O", 0.2495, 0.9665, 0.8537], ["Ti", 0.2902, 0.8192, 0.8223], ["O", 0.6429, 0.7201, 0.5911], ["O", 0.9062, 0.3332, 0.7126], ["O", 0.0205, 0.5774, 0.6953], ["Al", 0.9151, 0.2245, 0.6695], ["O", 0.2833, 0.6235, 0.812], ["O", 0.0087, 0.7789, 0.748], ["Ti", 0.4119, 0.6353, 0.7613], ["O", 0.4199, 0.7328, 0.8687], ["O", 0.4042, 0.314, 0.5432], ["Ti", 0.3447, 0.7762, 0.6736], ["O", 0.2281, 0.4945, 0.5174], ["O", 0.2612, 0.4421, 0.9559], ["O", 0.8119, 0.7543, 0.8063], ["O", 0.7708, 0.1378, 0.6896], ["O", 0.435, 0.1787, 0.8638], ["O", 0.5532, 0.9665, 0.8884], ["O", 0.8466, 0.2064, 0.5388], ["Al", 0.2266, 0.408, 0.903], ["O", 0.9765, 0.7948, 0.9631], ["O", 0.975, 0.0555, 0.6656], ["O", 0.3808, 0.7067, 0.5479], ["Al", 0.2549, 0.6584, 0.5196], ["Al", 0.7105, 0.145, 0.5208], ["O", 0.8639, 0.2828, 0.6229], ["Ti", 0.8012, 0.2955, 0.7621], ["O", 0.0335, 0.2028, 0.9669], ["Al", 0.0463, 0.4155, 0.7054], ["O", 0.1266, 0.1164, 0.4443], ["O", 0.565, 0.4601, 0.604], ["O", 0.467, 0.6816, 0.6419], ["Al", 0.5293, 0.8106, 0.9002], ["O", 0.4946, 0.2872, 0.9487], ["Al", 0.0584, 0.9262, 0.7656], ["O", 0.1287, 0.6246, 0.989], ["O", 0.6974, 0.1963, 0.4691], ["O", 0.6761, 0.7521, 0.883], ["O", 0.2752, 0.6613, 0.7171], ["O", 0.6624, 0.3613, 0.7222], ["O", 0.341, 0.3243, 0.6226], ["O", 0.4792, 0.0534, 0.4788], ["Al", 0.1259, 0.9996, 0.6804], ["O", 0.9159, 0.8476, 0.8808], ["O", 0.1908, 0.2511, 0.897], ["O", 0.7448, 0.5462, 0.9544], ["Al", 0.7823, 0.8395, 0.8522], ["Ti", 0.7082, 0.5855, 0.9], ["Al", 0.0675, 0.914, 0.8602], ["Ti", 0.5077, 0.9469, 0.7518], ["O", 0.6565, 0.8757, 0.7462], ["O", 0.6318, 0.1246, 0.9864], ["O", 0.1052, 0.668, 0.545], ["O", 0.1046, 0.9029, 0.5885], ["O", 0.6202, 0.6199, 0.4425], ["O", 0.7608, 0.9521, 0.6257], ["Ti", 0.8554, 0.5755, 0.8049], ["Ti", 0.4953, 0.3155, 0.5967], ["O", 0.574, 0.1749, 0.5521], ["O", 0.2303, 0.1828, 0.8038], ["O", 0.376, 0.874, 0.4396], ["O", 0.546, 0.9184, 0.5724], ["O", 0.7913, 0.6158, 0.7434], ["Ti", 0.1973, 0.2442, 0.6263], ["Al", 0.3419, 0.393, 0.5002], ["O", 0.2525, 0.0578, 0.9611], ["O", 0.14, 0.5163, 0.8792], ["O", 0.1173, 0.0577, 0.733], ["O", 0.7819, 0.7761, 0.4708], ["Al", 0.1159, 0.7082, 0.7147], ["Al", 0.244, 0.9764, 0.5965], ["Ti", 0.1373, 0.1349, 0.9305], ["O", 0.4368, 0.7889, 0.7808], ["O", 0.9736, 0.4424, 0.5574], ["Al", 0.0637, 0.5187, 0.5227], ["O", 0.8779, 0.968, 0.7473], ["O", 0.1625, 0.8392, 0.6818], ["O", 0.7281, 0.5748, 0.6652], ["Al", 0.927, 0.9103, 0.9315], ["O", 0.8804, 0.3755, 0.9892], ["O", 0.9481, 0.203, 0.7847], ["Al", 0.8531, 0.0621, 0.7957], ["Ti", 0.0108, 0.7709, 0.5789], ["O", 0.4467, 0.472, 0.4704], ["O", 0.7471, 0.99, 0.8343], ["O", 0.8657, 0.3652, 0.4431], ["Al", 0.1311, 0.6087, 0.837], ["O", 0.3694, 0.416, 0.8743], ["O", 0.5249, 0.0953, 0.7226], ["O", 0.0826, 0.3036, 0.6646], ["O", 0.3768, 0.8773, 0.991], ["O", 0.1358, 0.7683, 0.8491], ["Al", 0.6725, 0.5277, 0.7175], ["O", 0.8706, 0.8196, 0.5509], ["O", 0.9502, 0.6903, 0.6229], ["O", 0.4977, 0.5413, 0.8028], ["Al", 0.8788, 0.6493, 0.6698], ["O", 0.5585, 0.2294, 0.6437], ["O", 0.8273, 0.5645, 0.8631], ["O", 0.2191, 0.0747, 0.6425], ["O", 0.0149, 0.5682, 0.8009]]}, "structure_after_r2scan": {"lattice_angstrom": [[10.88, 0.0, 0.0], [0.0, 10.88, 0.0], [0.0, 0.0, 31.731]], "sites_fractional": [["Si", 0.0142, 0.0174, 0.4309], ["Si", 0.2257, 0.2181, 0.4297], ["Si", 0.9615, 0.473, 0.4295], ["Si", 0.2719, 0.7711, 0.4259], ["Si", 0.4668, 0.9894, 0.4311], ["Si", 0.7593, 0.2614, 0.4292], ["Si", 0.5111, 0.5232, 0.4276], ["Si", 0.7199, 0.7253, 0.4286], ["Si", 0.1205, 0.3736, 0.3898], ["Si", 0.3679, 0.124, 0.3843], ["Si", 0.119, 0.874, 0.3869], ["Si", 0.3744, 0.6279, 0.383], ["Si", 0.619, 0.3736, 0.387], ["Si", 0.8734, 0.1239, 0.3865], ["Si", 0.6201, 0.8808, 0.3893], ["Si", 0.8659, 0.6211, 0.386], ["Si", 0.0001, 0.2491, 0.344], ["Si", 0.245, 0.9958, 0.3427], ["Si", 0.9962, 0.7465, 0.3442], ["Si", 0.2463, 0.4967, 0.3443], ["Si", 0.4975, 0.2492, 0.3434], ["Si", 0.7485, 0.9986, 0.3444], ["Si", 0.5018, 0.7545, 0.343], ["Si", 0.7451, 0.4959, 0.3429], ["Si", 0.125, 0.125, 0.3], ["Si", 0.375, 0.375, 0.3], ["Si", 0.125, 0.625, 0.3], ["Si", 0.375, 0.875, 0.3], ["Si", 0.625, 0.125, 0.3], ["Si", 0.875, 0.375, 0.3], ["Si", 0.625, 0.625, 0.3], ["Si", 0.875, 0.875, 0.3], ["Si", 0.0, 0.0, 0.2571], ["Si", 0.25, 0.25, 0.2571], ["Si", 0.0, 0.5, 0.2571], ["Si", 0.25, 0.75, 0.2571], ["Si", 0.5, 0.0, 0.2571], ["Si", 0.75, 0.25, 0.2571], ["Si", 0.5, 0.5, 0.2571], ["Si", 0.75, 0.75, 0.2571], ["Si", 0.125, 0.375, 0.2143], ["Si", 0.375, 0.125, 0.2143], ["Si", 0.125, 0.875, 0.2143], ["Si", 0.375, 0.625, 0.2143], ["Si", 0.625, 0.375, 0.2143], ["Si", 0.875, 0.125, 0.2143], ["Si", 0.625, 0.875, 0.2143], ["Si", 0.875, 0.625, 0.2143], ["Si", 0.0, 0.25, 0.1714], ["Si", 0.25, 0.0, 0.1714], ["Si", 0.0, 0.75, 0.1714], ["Si", 0.25, 0.5, 0.1714], ["Si", 0.5, 0.25, 0.1714], ["Si", 0.75, 0.0, 0.1714], ["Si", 0.5, 0.75, 0.1714], ["Si", 0.75, 0.5, 0.1714], ["Si", 0.125, 0.125, 0.1286], ["Si", 0.375, 0.375, 0.1286], ["Si", 0.125, 0.625, 0.1286], ["Si", 0.375, 0.875, 0.1286], ["Si", 0.625, 0.125, 0.1286], ["Si", 0.875, 0.375, 0.1286], ["Si", 0.625, 0.625, 0.1286], ["Si", 0.875, 0.875, 0.1286], ["Si", 0.0015, 0.9985, 0.0856], ["Si", 0.2536, 0.2488, 0.0853], ["Si", 0.0013, 0.4989, 0.0873], ["Si", 0.2558, 0.7461, 0.0853], ["Si", 0.5063, 0.9984, 0.0852], ["Si", 0.7469, 0.2517, 0.0861], ["Si", 0.5007, 0.4992, 0.0835], ["Si", 0.7509, 0.7502, 0.0846], ["Si", 0.1268, 0.376, 0.0446], ["Si", 0.3885, 0.132, 0.0427], ["Si", 0.133, 0.8769, 0.0439], ["Si", 0.3773, 0.6207, 0.0386], ["Si", 0.6289, 0.3777, 0.0395], ["Si", 0.871, 0.1234, 0.045], ["Si", 0.6304, 0.8748, 0.0395], ["Si", 0.8824, 0.6263, 0.0439], ["Si", 0.9756, 0.2717, 0.0069], ["Si", 0.2836, 0.9845, 0.0048], ["Si", 0.0321, 0.7277, 0.0035], ["Si", 0.2265, 0.512, 0.9983], ["Si", 0.5327, 0.2292, 0.9955], ["Si", 0.7387, 0.0219, 0.9977], ["Si", 0.4815, 0.7722, 0.9978], ["Si", 0.7824, 0.4833, 0.0007], ["O", 0.4216, 0.8721, 0.703], ["O", 0.5254, 0.5833, 0.7214], ["O", 0.7977, 0.4052, 0.7956], ["Al", 0.337, 0.0843, 0.8303], ["Ti", 0.8243, 0.7821, 0.7478], ["O", 0.5278, 0.7374, 0.9506], ["O", 0.7326, 0.9855, 0.5278], ["O", 0.8521, 0.779, 0.6873], ["O", 0.5759, 0.4848, 0.8838], ["O", 0.7259, 0.1533, 0.7822], ["O", 0.9563, 0.9653, 0.4739], ["Al", 0.6046, 0.5934, 0.6268], ["O", 0.006, 0.5326, 0.4727], ["O", 0.2947, 0.2533, 0.4744], ["Ti", 0.421, 0.1429, 0.5234], ["Ti", 0.9438, 0.286, 0.5734], ["Ti", 0.1144, 0.198, 0.7652], ["O", 0.217, 0.866, 0.7759], ["Ti", 0.603, 0.2074, 0.6958], ["O", 0.3333, 0.8555, 0.6187], ["O", 0.0509, 0.996, 0.9079], ["O", 0.321, 0.0619, 0.5588], ["O", 0.4722, 0.0118, 0.8042], ["O", 0.0063, 0.9741, 0.815], ["Ti", 0.8009, 0.9489, 0.687], ["Ti", 0.5942, 0.0703, 0.8513], ["Al", 0.841, 0.8924, 0.5011], ["O", 0.6504, 0.2143, 0.8765], ["O", 0.8043, 0.9791, 0.9544], ["O", 0.1398, 0.3468, 0.7434], ["Ti", 0.5143, 0.3022, 0.892], ["Ti", 0.7038, 0.8777, 0.5793], ["O", 0.2257, 0.7126, 0.4689], ["O", 0.106, 0.2251, 0.5768], ["Ti", 0.4611, 0.7745, 0.5872], ["Ti", 0.4248, 0.5546, 0.8503], ["O", 0.2556, 0.9574, 0.8524], ["Ti", 0.2942, 0.8128, 0.8209], ["O", 0.638, 0.7142, 0.5908], ["O", 0.9163, 0.3054, 0.7096], ["O", 0.0167, 0.5661, 0.6943], ["Al", 0.8878, 0.1928, 0.6694], ["O", 0.2841, 0.6162, 0.8101], ["O", 0.0123, 0.7679, 0.7493], ["Ti", 0.4127, 0.6265, 0.7601], ["O", 0.4237, 0.7228, 0.8672], ["O", 0.4073, 0.3131, 0.5399], ["Ti", 0.3411, 0.7698, 0.6725], ["O", 0.2236, 0.4921, 0.5168], ["O", 0.2635, 0.441, 0.9558], ["O", 0.8072, 0.7411, 0.8066], ["O", 0.7515, 0.1271, 0.6921], ["O", 0.4376, 0.1708, 0.8617], ["O", 0.5514, 0.9573, 0.8882], ["O", 0.845, 0.2117, 0.538], ["Al", 0.2292, 0.4025, 0.9037], ["O", 0.9753, 0.7903, 0.9627], ["O", 0.9546, 0.0396, 0.6682], ["O", 0.3759, 0.7045, 0.5464], ["Al", 0.2507, 0.656, 0.5178], ["Al", 0.7094, 0.1454, 0.5211], ["O", 0.8686, 0.2698, 0.6236], ["Ti", 0.8065, 0.2812, 0.7609], ["O", 0.0282, 0.2017, 0.9653], ["Al", 0.0485, 0.4024, 0.702], ["O", 0.1213, 0.1176, 0.4432], ["O", 0.5646, 0.4566, 0.6015], ["O", 0.4619, 0.6749, 0.6409], ["Al", 0.5294, 0.8012, 0.9005], ["O", 0.4933, 0.2811, 0.948], ["Al", 0.0615, 0.9192, 0.7655], ["O", 0.1287, 0.6223, 0.9876], ["O", 0.6959, 0.1959, 0.469], ["O", 0.6763, 0.7436, 0.8834], ["O", 0.273, 0.6555, 0.7156], ["O", 0.6665, 0.3542, 0.7219], ["O", 0.3479, 0.3102, 0.6181], ["O", 0.4777, 0.0551, 0.4778], ["Al", 0.1089, 0.9907, 0.6783], ["O", 0.9177, 0.8393, 0.8805], ["O", 0.1915, 0.2465, 0.8967], ["O", 0.7401, 0.5418, 0.9553], ["Al", 0.7835, 0.828, 0.8522], ["Ti", 0.7069, 0.5774, 0.9009], ["Al", 0.0696, 0.9049, 0.8608], ["Ti", 0.5145, 0.94, 0.7486], ["O", 0.6684, 0.8833, 0.7347], ["O", 0.6326, 0.1221, 0.9845], ["O", 0.1005, 0.6682, 0.5422], ["O", 0.1026, 0.8982, 0.5866], ["O", 0.6165, 0.6224, 0.4417], ["O", 0.7399, 0.9315, 0.6308], ["Ti", 0.8533, 0.5634, 0.8061], ["Ti", 0.5006, 0.3089, 0.5942], ["O", 0.5728, 0.1746, 0.5523], ["O", 0.2347, 0.1691, 0.8004], ["O", 0.3724, 0.8758, 0.4389], ["O", 0.5406, 0.9123, 0.5717], ["O", 0.7864, 0.6008, 0.7454], ["Ti", 0.1986, 0.2404, 0.6227], ["Al", 0.3381, 0.3926, 0.4987], ["O", 0.2491, 0.0582, 0.9616], ["O", 0.1465, 0.5111, 0.8784], ["O", 0.1157, 0.0475, 0.7313], ["O", 0.7755, 0.7805, 0.471], ["Al", 0.1126, 0.6984, 0.7129], ["Al", 0.2406, 0.9739, 0.5962], ["Ti", 0.1343, 0.1318, 0.9302], ["O", 0.444, 0.7797, 0.7787], ["O", 0.9698, 0.4426, 0.5584], ["Al", 0.0594, 0.5164, 0.5227], ["O", 0.885, 0.9574, 0.7491], ["O", 0.1548, 0.8304, 0.6801], ["O", 0.7272, 0.5654, 0.6641], ["Al", 0.9268, 0.9056, 0.9312], ["O", 0.8804, 0.3751, 0.9885], ["O", 0.9512, 0.1904, 0.7847], ["Al", 0.857, 0.0505, 0.7966], ["Ti", 0.0076, 0.7674, 0.5774], ["O", 0.4395, 0.4749, 0.4686], ["O", 0.7479, 0.9787, 0.834], ["O", 0.8617, 0.3657, 0.4419], ["Al", 0.1332, 0.6022, 0.8362], ["O", 0.3706, 0.4067, 0.8733], ["O", 0.5121, 0.0925, 0.723], ["O", 0.1109, 0.3302, 0.6579], ["O", 0.3758, 0.8763, 0.9887], ["O", 0.1402, 0.7617, 0.848], ["Al", 0.6724, 0.5192, 0.7169], ["O", 0.8654, 0.8179, 0.5514], ["O", 0.9529, 0.6745, 0.6191], ["O", 0.4988, 0.5336, 0.8016], ["Al", 0.8819, 0.6325, 0.6655], ["O", 0.5617, 0.2279, 0.643], ["O", 0.8256, 0.5522, 0.8641], ["O", 0.2046, 0.0693, 0.6415], ["O", 0.0131, 0.5621, 0.8018]]}, "definitions": "The barrier for holes is the channel's valence edge less the insulator's, and that for electrons is the insulator's conduction edge less the channel's. By our own rule, the glass's valence edge passes over one filled level for every 20 anions, which in oxides usually puts it 0.2 to 0.7 eV under the highest, and with nitrogen can put it further. Its conduction edge passes over up to as many empty levels that are spread over fewer than ten atoms.", "notes_on_the_results": {"why_null": "Most of this design's stacks have no gap, so charge can cross their interfaces and pin the line-up. The mean barriers are left null, as are those of each stack with no gap."}, "run_times": ["r²SCAN and HSE06 on the channel's crystal in our DFT code (8 atoms): 26 s on 16 vCPUs (Intel Xeon).", "melt, quench and vibrations of the glass with PET-MAD, 6 runs (110 atoms): 818 to 1,363 s each on 4 vCPUs (Intel Xeon).", "r²SCAN relaxation of the glass in our DFT code, 6 runs (110 atoms): 114 to 442 s each on 16 vCPUs (AMD EPYC, Intel Xeon).", "levels of the glass in our DFT code, once with HSE06 and twice with dielectric-dependent PBE0, 6 runs (110 atoms): 258 to 387 s each on 16 vCPUs (AMD EPYC, Intel Xeon).", "melt and quench of the insulator on the channel with PET-MAD, 10 runs (225 atoms): 564 to 2,998 s each on 16 vCPUs (AMD EPYC, Intel Xeon).", "r²SCAN relaxation of the stack in our DFT code, 10 runs (225 atoms): 128 to 226 s each on 16 vCPUs (AMD EPYC, Intel Xeon)."]}